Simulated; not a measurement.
{"formula": "Na3GdBr3Cl3", "space_group": "R3", "property": "refractive index and optical absorption", "method": {"name": "r²SCAN+rVV10 by independent particles, moved to HSE06's gap, without excitons, local fields, phonons or spin–orbit coupling", "program": "dft", "known_error": "We have no test on magnets, and in our tests on 54 other crystals with direct gaps over 1.2 eV, it missed the refractive index measured below the gap by 3% on average."}, "notes": ["In a magnet one shift for all transitions is crude, and those within an ion's own shell, which colour many such crystals, are missing. r²SCAN+rVV10 misplaces the f levels of Gd, so the transitions from or to them are unreliable.", "The onsets rest on HSE06's gap, which is too narrow in such halides, and leave out excitons, which lower a real edge and so take back part of that error. In our tests on five, that gap lay from 1.5 eV under the measured edge of absorption to 0.3 above it.", "Coordinates of k are in the reciprocal axes of the conventional cell.", "The remaining notes are on the crystal's structure and ground state.", "The gap of a halide in r²SCAN+rVV10 is typically 25 to 35% too narrow, by our tests.", "r²SCAN+rVV10 can choose the wrong magnetic order, or give one to a crystal that really has none."], "caution": "The crystal's structure or ground state is in some doubt; see the notes after the results.", "values": {"refractive_index_at_long_wavelengths": 1.65, "electronic_permittivity": 2.72, "refractive_index_at_589_nm": 1.67, "birefringence_at_long_wavelengths": 0.001, "birefringence_at_589_nm": 0.001, "abbe_number": 49, "onset_of_direct_absorption_at_1_per_μm_eV": 5.79, "onset_above_band_gap_eV": 0.27, "onset_of_direct_absorption_at_10_per_μm_eV": 7.03, "direct_absorption_at_589_nm_per_μm": 0, "efficiency_of_an_ideal_solar_cell_0.5_μm_thick_by_direct_absorption_percent": 0.0}, "structure": {"cell": {"a": 7.082, "c": 19.182}, "sites": [["Na", "3a", 0, 0, 0], ["Na", "3a", 0, 0, 0.1828], ["Na", "3a", 0, 0, 0.4828], ["Gd", "3a", 0, 0, 0.6866], ["Br", "9b", 0.025, 0.6682, 0.2592], ["Cl", "9b", 0.0313, 0.3396, 0.7576]], "relaxed_in": "r²SCAN+rVV10", "starting_structure": "a calculated one, made by putting other elements into a structure from the Materials Project or the Crystallography Open Database and relaxing it with the learned potential PET-OMat"}, "ground_state": {"method": "r²SCAN+rVV10", "program": "dft", "energy_above_hull_meV_per_atom": 31, "magnetic_order": "ferromagnetic", "kind_of_order_is_decided_in_this_method": false}, "notes_on_the_results": {"notes": ["Every transition is moved up by 2.11 eV, which makes the least direct gap 5.70 eV, as in HSE06. The band gap in HSE06 is 5.53 eV, and without phonons nothing is absorbed between the two.", "The transition across r²SCAN+rVV10's least direct gap, at a point near k = (0, 0, 0.5), is forbidden or nearly so: its Kane energy 2|p|²/m is under 0.01 eV. The first transition at that point whose mean Kane energy is 1 eV or more lies 1.34 eV higher.", "The polarisations' onsets lie close together: their spread, from where one reaches 1 per μm to where all do, is 0.02 eV.", "Up to 13 eV, the mean ε₂, smoothed by 0.1 eV, has peaks of 3.3 at 9.7 eV and 4.2 at 10.6 eV.", "The remaining notes are on the crystal's structure and ground state.", "The magnetic order is undecided, since the lowest states are too close to rank with confidence. The spins lie 7.1 Å or more apart and hardly couple, so they would be paramagnetic at all but the lowest temperatures."]}, "run_times": {"this_property": ["HSE06 single point with band energies (10 atoms, 25 k-points, bands at 7 k-points, spin-polarised): 29 s on 16 vCPUs (AMD EPYC).", "r²SCAN+rVV10 single point with independent-particle optics (10 atoms, 200 k-points, 109 bands, k·p interpolation between the k-points, spin-polarised): 47 s on 16 vCPUs (Intel Xeon).", "r²SCAN+rVV10 single point with independent-particle optics (10 atoms, 200 k-points, 1 k-point for the optics, 37 empty bands, spin-polarised): 94 s on 16 vCPUs (Intel Xeon).", "Together these used 45 vCPU-minutes."]}}